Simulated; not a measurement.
{"conductor": "Cu (fcc)", "space_group": "Fm-3m (225)", "shape": "a free-standing (111) film", "atoms_in_the_bare_cut's_repeat": "Cu6", "cover_on_the_upper_face": "O", "nominal_thickness_nm_at_r²SCAN's_lattice": 1.24, "series": ["The (111) films of Cu (fcc), with O on the upper face", "Covers on the 1.24 nm (111) film of Cu (fcc)"], "about": "The ballistic conductance counts the channels that are open along the current, with the atoms at rest. It's the most that this perfect periodic structure could pass, with ideal contacts, and isn't a resistivity: a real line conducts far less once it's longer than a mean free path, and roughness can scatter its surface's states most.", "method": "Plane-wave PAW DFT in VASP, in r²SCAN, PBEsol and RPBE, at 450 eV, with the datasets O and Cu, about 13 Å of vacuum and no dipole correction. The structure is r²SCAN's, and in PBEsol and RPBE it's scaled evenly to that method's own bulk volume, without being relaxed again. The self-consistent run, which gives the work function, has a Gaussian smearing of 0.06 eV, and k-points that span 96 Å or more. In its fixed potential we took the bands and their slopes at 198 k-points in r²SCAN. Our own script then continued each level linearly across its cell of that mesh, found the chemical potential at 300 K, and averaged the number of open channels over the electrons' energies. The bulk's values are calculated likewise, along the same direction. The nominal thickness is that of a layer that holds the conductor's atoms at the bulk's mean volume for an atom. The adsorption energy is over the bare film and half of a molecule of O2, at 0 K and with no zero-point energy, so a negative one binds. 1 fΩ m² is 10⁻¹⁵ Ω m², and one quantum is 77.5 µS.", "structure_found_by": "It's a flat cut through the crystal. It keeps r²SCAN's bulk lattice along its plane, in the shortest repeat. PBEsol relaxed all its atoms, both as cut and from a shaken start with no symmetry. The shaken one ended no lower, to within 4 meV, so r²SCAN then relaxed the other. Longer repeats and other packings weren't searched, so it needn't be the lowest form, and a real film might reconstruct or break up. One O atom in each 2 of those repeats was then set on the upper face at 6 places in turn, and the whole film was shaken and relaxed in PBEsol. Those ended up to 0.09 eV apart, and r²SCAN relaxed the lowest, in any symmetry that it nearly had and that cost it no energy. It did the same for the next that was over 0.02 eV higher, and this is the lower of the two. Other coverages, other orders and starts beneath the face weren't tried. The cover has one atom in every 2 repeats of the bare film, or 9.0 per nm². It's perfectly ordered, so it changes the bands but scatters nothing. Its atoms lie 2.5 Å apart, in rows that are 4.4 Å apart and run at 60° to [10-1] and 30° to [1-21]. r²SCAN's relaxation has 0.1 eV of smearing, and k-points that span 40 Å or more. With those it also tried a start with parallel moments and one with mixed signs. The cell is 0.012 eV lower with moments, so it was relaxed again with them, and the other methods start from those. Each method's final run also started from larger moments, whose state is taken, with no further relaxation, if it's over 3 meV lower. Another magnetic order may be lower still.", "tests": "Our sums gave free electrons' exact conductance within 1% in one, two and three dimensions, but they can miscount at a node or a small gap, usually upwards, unless the mesh there is very fine. Several metals' bulk conductances are within about 1% of those that a second code, our DFT code, gave by another method, and CoSi's and CuAl2's within 3%. A finer mesh moved most tested bulks' by at most about 1%. In seven films, of Cu, Ru, Mo, NiAl, MoP, CoSi and NbAs, a cutoff of 600 eV, 5 Å more vacuum, denser k-points or a finer mesh for the bands moved r²SCAN's conductance by at most 1.1%, its excess energy by 0.4% and its work function by 0.03 eV (0.7%). ", "lab_check": "The conductance hasn't been checked against measurements. The work functions missed our check, on 24 clean faces of ten elements, in films of 1.5 nm or more, against Derry, Kern and Worth's recommended values (as arXiv:1902.07811 quotes them). On average r²SCAN's were 0.28 eV (5.9%) off, PBEsol's 0.20 eV (4.2%) and RPBE's 0.41 eV (8.7%), mostly too low, where our mark was 5%. Their changes between faces were 38 to 43% off, against a mark of 35%, though about 89% had the right sign.", "doubts": ["Some of these results are doubtful; see the notes after them."], "results": {"r²SCAN": {"ballistic_conductance_along": {"[10-1]": {"in_quanta_of_2e2_over_h_per_nm_of_width": 11.6, "per_area_of_the_cross_section_per_fOhm_m2": 0.725, "the_bulk's_per_fOhm_m2": 1.17, "over_the_bulk's": 0.617, "over_the_bare_film's": 0.6, "quanta_with_the_chemical_potential_shifted_by_eV": {"-0.2": 11.2, "-0.1": 11.6, "+0.1": 11.3, "+0.2": 12.1}, "percent_in_the_up_spin": 53, "conductivity_over_the_bulk's_if_all_states_had_one_lifetime": 0.427}, "[1-21]": {"in_quanta_of_2e2_over_h_per_nm_of_width": 13.3, "per_area_of_the_cross_section_per_fOhm_m2": 0.835, "the_bulk's_per_fOhm_m2": 1.13, "over_the_bulk's": 0.74, "over_the_bare_film's": 0.74, "quanta_with_the_chemical_potential_shifted_by_eV": {"-0.2": 12.7, "-0.1": 13.4, "+0.1": 12.7, "+0.2": 13.3}, "percent_in_the_up_spin": 55, "conductivity_over_the_bulk's_if_all_states_had_one_lifetime": 0.519}}, "density_of_states_at_the_chemical_potential_per_eV_and_atom_of_the_conductor": 0.344, "the_bulk's_density_of_states": 0.282, "mean_of_the_two_faces'_work_functions_eV": 5.8, "adsorption_energy_eV_per_atom": -1.14, "moments_in_the_atoms'_spheres_muB": {"least": 0.0, "most": 0.28, "sum": 0.51}}, "PBEsol": {"lengths_scaled_by": 0.9966, "ballistic_conductance_along": {"[10-1]": {"in_quanta_of_2e2_over_h_per_nm_of_width": 11.8, "per_area_of_the_cross_section_per_fOhm_m2": 0.738, "the_bulk's_per_fOhm_m2": 1.18, "over_the_bulk's": 0.624, "over_the_bare_film's": 0.606, "quanta_with_the_chemical_potential_shifted_by_eV": {"-0.2": 11.4, "-0.1": 12.0, "+0.1": 11.9, "+0.2": 13.5}, "conductivity_over_the_bulk's_if_all_states_had_one_lifetime": 0.414}, "[1-21]": {"in_quanta_of_2e2_over_h_per_nm_of_width": 13.4, "per_area_of_the_cross_section_per_fOhm_m2": 0.841, "the_bulk's_per_fOhm_m2": 1.14, "over_the_bulk's": 0.74, "over_the_bare_film's": 0.74, "quanta_with_the_chemical_potential_shifted_by_eV": {"-0.2": 12.6, "-0.1": 13.4, "+0.1": 13.6, "+0.2": 15.5}, "conductivity_over_the_bulk's_if_all_states_had_one_lifetime": 0.512}}, "density_of_states_at_the_chemical_potential_per_eV_and_atom_of_the_conductor": 0.361, "the_bulk's_density_of_states": 0.295, "mean_of_the_two_faces'_work_functions_eV": 5.74, "adsorption_energy_eV_per_atom": -1.14, "moments_in_the_atoms'_spheres_muB": "none"}, "RPBE": {"lengths_scaled_by": 1.0272, "ballistic_conductance_along": {"[10-1]": {"in_quanta_of_2e2_over_h_per_nm_of_width": 11.9, "per_area_of_the_cross_section_per_fOhm_m2": 0.723, "the_bulk's_per_fOhm_m2": 1.12, "over_the_bulk's": 0.646, "over_the_bare_film's": 0.633, "quanta_with_the_chemical_potential_shifted_by_eV": {"-0.2": 12.0, "-0.1": 12.4, "+0.1": 12.4, "+0.2": 13.5}, "conductivity_over_the_bulk's_if_all_states_had_one_lifetime": 0.443}, "[1-21]": {"in_quanta_of_2e2_over_h_per_nm_of_width": 13.3, "per_area_of_the_cross_section_per_fOhm_m2": 0.809, "the_bulk's_per_fOhm_m2": 1.07, "over_the_bulk's": 0.754, "over_the_bare_film's": 0.758, "quanta_with_the_chemical_potential_shifted_by_eV": {"-0.2": 12.6, "-0.1": 13.6, "+0.1": 13.9, "+0.2": 15.5}, "conductivity_over_the_bulk's_if_all_states_had_one_lifetime": 0.529}}, "density_of_states_at_the_chemical_potential_per_eV_and_atom_of_the_conductor": 0.381, "the_bulk's_density_of_states": 0.309, "mean_of_the_two_faces'_work_functions_eV": 5.52, "adsorption_energy_eV_per_atom": -0.75, "moments_in_the_atoms'_spheres_muB": "none"}}, "agreement_on_the_conductance_per_area": {"[10-1]": {"range_across_methods_as_percent_of_their_mean": 2, "it_is": "below the bulk's in every method"}, "[1-21]": {"range_across_methods_as_percent_of_their_mean": 4, "it_is": "below the bulk's in every method"}}, "inside_the_film": {"about": "In r²SCAN. The shares of the conductance along [10-1] weigh each state by its projections on the atoms' spheres, which favour d orbitals.", "layers": 6, "spacings_of_the_top_layers_in_the_bulk_and_here_A": [[2.064, 2.105], [2.064, 2.064], [2.064, 2.074]], "the_cover": {"atoms_per_nm2": 9.0, "height_over_the_conductor's_highest_atom_A": 1.01, "bonds_within_1.25_times_its_shortest_A": {"Cu": [1.85, 1.86, 1.86]}, "percent_of_the_conductance": 5.9}, "percent_of_the_conductance_by_layer_from_the_top": [["Cu2", 13.5], ["Cu2", 14.7], ["Cu2", 16.7], ["Cu2", 17.0], ["Cu2", 16.1], ["Cu2", 16.1]]}, "structure_in_r²SCAN": {"repeat_A": [[3.7926, 2.1896, 0.0], [-1.2642, 2.1896, 0.0]], "currents'_directions": {"[10-1]": [1.0, 0.0, 0.0], "[1-21]": [0.0, -1.0, 0.0]}, "atoms_A": [["Cu", 2.539, 1.461, 7.493], ["Cu", 1.272, 0.73, 9.541], ["Cu", 0.004, -0.002, 11.607], ["Cu", 2.524, 1.453, 13.679], ["Cu", 1.267, 0.727, 15.774], ["Cu", 0.009, 0.001, 17.755], ["Cu", 3.799, 3.649, 7.49], ["Cu", 2.538, 2.92, 9.54], ["Cu", 1.271, 2.189, 11.603], ["Cu", 3.797, 3.648, 13.679], ["Cu", 2.526, 2.914, 15.711], ["Cu", 1.152, 2.12, 17.94], ["O", 2.579, 1.484, 18.947]], "their_moments_muB": [0.0, 0.0, 0.0, 0.0, 0.0, 0.03, 0.0, 0.0, 0.0, 0.0, 0.0, 0.2, 0.28]}, "notes_on_the_results": {"doubts": ["It has moments in r²SCAN, unlike the bulk in these runs. r²SCAN tends to overestimate a metal's moments, so they may be too large or spurious.", "The methods differ by over half on the largest moment, which is part of their spread."]}, "run_times": ["r²SCAN relaxation of a bulk crystal, in VASP (1 atoms): 18 s on 16 vCPUs (AMD EPYC).", "r²SCAN bands of a bulk crystal, in VASP (1 atoms): 175 s on 16 vCPUs (AMD EPYC).", "PBEsol relaxation of a bulk crystal, in VASP, 2 runs (1 atoms): 5 to 10 s each on 16 vCPUs (AMD EPYC).", "PBEsol bands of a bulk crystal, in VASP (1 atoms): 83 s on 16 vCPUs (AMD EPYC).", "RPBE relaxation of a bulk crystal, in VASP, 2 runs (1 atoms): 6 to 14 s each on 16 vCPUs (AMD EPYC).", "RPBE bands of a bulk crystal, in VASP (1 atoms): 78 s on 16 vCPUs (AMD EPYC).", "PBEsol relaxation of a film, in VASP, 10 runs (6 to 13 atoms): 57 to 1,255 s each on 16 vCPUs (AMD EPYC, Intel Xeon).", "r²SCAN relaxation of a film, in VASP, 5 runs (6 to 13 atoms): 193 to 1,575 s each on 16 vCPUs (AMD EPYC, Intel Xeon).", "r²SCAN single point of a film, in VASP, 8 runs (6 to 13 atoms): 118 to 4,380 s each on 16 vCPUs (AMD EPYC).", "r²SCAN bands of a film, in VASP, 2 runs (6 to 13 atoms): 312 to 6,455 s each on 16 vCPUs (AMD EPYC, Intel Xeon).", "r²SCAN single point of a bulk crystal, in VASP (1 atoms): 161 s on 16 vCPUs (AMD EPYC).", "PBEsol bands of a film, in VASP, 2 runs (6 to 13 atoms): 113 to 2,751 s each on 16 vCPUs (AMD EPYC).", "PBEsol single point of a bulk crystal, in VASP (1 atoms): 61 s on 16 vCPUs (AMD EPYC).", "RPBE bands of a film, in VASP, 2 runs (6 to 13 atoms): 195 to 2,338 s each on 16 vCPUs (AMD EPYC).", "RPBE single point of a bulk crystal, in VASP (1 atoms): 91 s on 16 vCPUs (AMD EPYC).", "PBEsol relaxation of a film, in VASP, which ended unfinished (13 atoms): 2,396 s on 16 vCPUs (AMD EPYC).", "r²SCAN relaxation of a molecule, in VASP, 2 runs (2 atoms): 24 to 63 s each on 16 vCPUs (AMD EPYC).", "r²SCAN single point of a molecule, in VASP (2 atoms): 34 s on 16 vCPUs (AMD EPYC).", "PBEsol single point of a film, in VASP, 2 runs (6 to 13 atoms): 226 to 1,966 s each on 16 vCPUs (AMD EPYC).", "PBEsol relaxation of a molecule, in VASP, 2 runs (2 atoms): 14 to 30 s each on 16 vCPUs (AMD EPYC).", "PBEsol single point of a molecule, in VASP (2 atoms): 14 s on 16 vCPUs (AMD EPYC).", "RPBE single point of a film, in VASP, 2 runs (6 to 13 atoms): 296 to 1,804 s each on 16 vCPUs (AMD EPYC).", "RPBE relaxation of a molecule, in VASP, 2 runs (2 atoms): 17 to 28 s each on 16 vCPUs (AMD EPYC).", "RPBE single point of a molecule, in VASP (2 atoms): 13 s on 16 vCPUs (AMD EPYC)."]}